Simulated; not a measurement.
{"formula": "RbCdCl3", "space_group": "Pnma", "property": "point defect", "of": {"defect": "Cl vacancy", "site": ["Cl", "4c", 0.331, 0.25, 0.5043]}, "method": {"name": "HSE06 supercell at one k-point, with the atoms held where r²SCAN+rVV10 left them after a search in PBEsol, and corrected for its size", "program": "VASP 6.6.1, with our DFT code for the band gap and the permittivities, and pydefect 0.10.1 for the correction", "known_error": "Seven anion vacancies' levels were 0.5 eV from measured ones on average."}, "notes": ["Only the nearest neighbours are listed, so longer bonds may be left out.", "The remaining notes are on the crystal's structure and ground state.", "The gap of a halide in r²SCAN+rVV10 is typically 25 to 35% too narrow, by our tests."], "caution": "Some of these results are doubtful; see the notes after them.", "structure": {"cell": {"a": 8.882, "b": 4.017, "c": 14.893}, "sites": [["Rb", "4c", 0.0745, 0.25, 0.1736], ["Cd", "4c", 0.334, 0.25, 0.9434], ["Cl", "4c", 0.2125, 0.25, 0.7909], ["Cl", "4c", 0.331, 0.25, 0.5043], ["Cl", "4c", 0.4737, 0.25, 0.1012]], "relaxed_in": "r²SCAN+rVV10", "starting_structure": "a measured one from the Crystallography Open Database"}, "values": {"host_band_gap_eV": 5.12, "stable_charges": [1, -1], "transition_levels": [{"charges": "+1/-1", "above_valence_band_eV": 3.79, "below_conduction_band_eV": 1.33}]}, "ground_state": {"method": "r²SCAN+rVV10", "program": "our DFT code", "energy_above_hull_meV_per_atom": 0, "magnetic_order": "none"}, "notes_on_the_results": {"notes": ["Charges from +1 to −1 were calculated, in a supercell of 60 atoms whose images lie 9.7 Å apart. There, at one mean-value k-point, away from Γ, VASP relaxed ten defect structures with PBEsol, and then, with r²SCAN+rVV10, the best at each charge that the defect held. A relaxation stops, often at its first step in the second functional, once it is predicted to gain under 4 meV more in the first or 8 meV in the second, and that gain is counted. One that runs out of steps may have up to 50 meV left. The size correction (after Kumagai and Oba) uses a static permittivity of 5.5 to 7.6 by axis. Of three sites it is on the one that is lowest at a charge of +1, by 0.07 and 0.09 eV in PBEsol. Its other charges were started only there, and on another site its levels may differ.", "VASP then ran HSE06 on three of the defect's structures and on the perfect cell, with the atoms held. Those are the states that were stable in r²SCAN or might become so, and the hybrid hasn't tested any other charge. The valence-band top is the perfect cell's highest level, moved by r²SCAN's step from its k-point to the true top, and the gap of 5.1 eV is HSE06's by our DFT code.", "As the Fermi level rises through the gap, the defect's charge goes from +1 to −1. (+1/−1) lies 3.79 eV above the valence-band top and 1.33 eV below the conduction-band bottom. It takes more than one electron at once (negative U), and there the charge 0 lies 0.47 eV higher.", "Counting from the valence-band top, the study from r²SCAN+rVV10's energies, in the same gap, has (+1/−1) at 3.67 eV.", "At a charge of +1, its 2 nearest Cd (at first 2.65 Å away) move about 0.35 Å outwards. At a charge of −1, one Cd atom nearby moves 1.0 Å towards the site, and then has 4 Cl at 2.63 to 3.13 Å and 1 Cd at 2.73 Å, while one other Cd atom moves 0.9 Å towards the site.", "HSE06 often makes so wide a gap too narrow, by a few tenths of an eV or, in the widest, by over 2 eV, so levels may lie further from one edge or both than is given, and one just inside the true gap may be missed.", "The remaining notes are on the crystal's structure and ground state.", "Learned potentials relaxed some other structures of this formula and put them higher, and DFT didn't calculate them, so one may still be lower."]}, "run_times": {"this_property": ["Our DFT code, r²SCAN single point, 2 runs (20 atoms): 18 s (20 k-points) and 30 s (84 k-points) on 4 vCPUs (AMD EPYC).", "Our DFT code, r²SCAN single point with band energies, 2 runs (20 atoms, 20 k-points): 10 s (bands at 22 k-points) and 18 s (bands at 61 k-points) on 16 vCPUs (AMD EPYC).", "Our DFT code, HSE06 single point with band energies (20 atoms, 18 k-points, bands at 2 k-points): 2.5 min on 16 vCPUs (AMD EPYC).", "Our DFT code, r²SCAN single point with band energies (20 atoms, 32 k-points, bands at 4 k-points): 23 s on 4 vCPUs (AMD EPYC).", "Our DFT code, r²SCAN DFPT Γ-point phonons, permittivity and Born charges with their ground state (20 atoms, 20 k-points, further k-points of its own for the field's response): 61 s on 16 vCPUs (AMD EPYC).", "pydefect, finite-size charge corrections, 11 runs: 2 to 3 s each on 4 vCPUs (AMD EPYC), summing to 31 s.", "Its runs, timed or not, include those on the perfect crystal, and the semilocal search for the defect's structures."]}}